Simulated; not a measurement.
{"formula": "In4Se3S", "space_group": "P6_3mc", "property": "Seebeck coefficient against doping and temperature", "of": {"carriers": "electrons"}, "method": {"name": "Boltzmann equation at a constant relaxation time, on HSE06's bands with spin–orbit coupling, as our own script fitted them to its levels and r²SCAN's", "program": "The DFT code and BoltzTraP2 26.3.1", "known_error": "In our tests on 16 doped crystals with gaps under 1 eV in r²SCAN, it missed 66 measured coefficients by 20 μV/K in the median, and nine in ten by under 70. Our checks add no k-points between the lines that a note describes, so a value can occasionally be off by several times what they show, above all where many bands cross near an edge, as in a supercell."}, "notes": ["Each mass is that of one parabolic band with as many electrons and the same conductivity or Seebeck coefficient.", "The values without an axis are for grains of all orientations side by side.", "While one sign of carrier conducts, the coefficient depends on how the relaxation time changes with energy, and not on its length. The second set of values has scattering in proportion to the density of states, which in doped crystals missed measurements by more, nearly always falling short, and sometimes had the wrong sign.", "The highest power factor is sought among the dopings of 10¹⁷ to 10²¹ per cm³ that give the coefficient the carriers' own sign, and leave the Fermi level within 0.5 eV of the gap.", "Doping only moves the Fermi level in the static crystal's bands, which is crude at 10²¹ per cm³. Phonon drag and polarons are left out, and whether the crystal can be so doped or so heated isn't calculated."], "caution": "The crystal's structure or ground state is in some doubt; see the notes after the results.", "structure": {"cell": {"a": 3.981, "c": 33.458}, "sites": [["In", "2a", 0, 0, 0], ["In", "2a", 0, 0, 0.0834], ["In", "2b", "1/3", "2/3", 0.2467], ["In", "2b", "1/3", "2/3", 0.3299], ["Se", "2a", 0, 0, 0.2083], ["Se", "2a", 0, 0, 0.3684], ["Se", "2b", "1/3", "2/3", 0.9615], ["S", "2b", "1/3", "2/3", 0.1164]], "relaxed_in": "r²SCAN+rVV10", "starting_structure": "a calculated one, made by putting other elements into a structure from the Materials Project or the Crystallography Open Database and relaxing it with the learned potential PET-OMat"}, "values": {"net_doping_per_cm3": [1e+18, 1e+19, 1e+20, 1e+21], "seebeck_coefficient_microvolt_per_K": {"300 K": [-248, -90, -24, null], "600 K": [-336, -154, -50, null], "900 K": [-392, -204, -84, null]}, "seebeck_coefficient_with_scattering_by_density_of_states_microvolt_per_K": {"300 K": [-202, -56, -3, null], "600 K": [-283, -106, -5, null], "900 K": [-332, -145, -11, null]}, "seebeck_coefficient_by_axis_microvolt_per_K": {"a": {"300 K": [-250, -91, -26, null], "600 K": [-340, -159, -56, null], "900 K": [-399, -212, -95, null]}, "c": {"300 K": [-246, null, null, null], "600 K": [-329, -145, null, null], "900 K": [-380, null, null, null]}}, "conductivity_over_relaxation_time_1e18_per_ohm_m_s": {"300 K": [0.19, 1.7, 12, null], "600 K": [0.17, 1.6, 11, null], "900 K": [0.16, 1.5, 11, null]}, "conductivity_over_relaxation_time_by_axis_1e18_per_ohm_m_s": {"a": {"300 K": [0.17, 1.6, 12, null], "600 K": [0.16, 1.5, 12, null], "900 K": [0.15, 1.4, 11, null]}, "c": {"300 K": [0.22, 2.0, null, null], "600 K": [0.2, 1.9, null, null], "900 K": [0.18, null, null, null]}}, "undoped_seebeck_coefficient_microvolt_per_K": {"600 K": -449, "900 K": -316}, "undoped_seebeck_coefficient_with_scattering_by_density_of_states_microvolt_per_K": {"600 K": -1008, "900 K": -682}, "undoped_seebeck_coefficient_by_axis_microvolt_per_K": {"a": {"600 K": -900, "900 K": -607}, "c": {"600 K": null, "900 K": null}}, "undoped_conductivity_over_relaxation_time_1e18_per_ohm_m_s": {"600 K": 1.9e-05, "900 K": 0.0018}, "undoped_conductivity_over_relaxation_time_by_axis_1e18_per_ohm_m_s": {"a": {"600 K": 1.4e-05, "900 K": 0.0014}, "c": {"600 K": 2.9e-05, "900 K": null}}, "undoped_carriers_of_each_sign_per_cm3": {"600 K": 77000000000000.0, "900 K": 8400000000000000.0}, "fermi_level_above_the_conduction_band_bottom_eV": {"300 K": [0.0, 0.11, 0.43, null], "600 K": [-0.07, 0.08, 0.42, null], "900 K": [-0.16, 0.04, 0.39, null]}, "conductivity_mass_in_electron_masses": {"300 K": [0.15, 0.16, 0.24, null], "600 K": [0.16, 0.17, 0.25, null], "900 K": [0.18, 0.19, 0.27, null]}, "seebeck_mass_in_electron_masses": {"300 K": [0.14, 0.15, 0.17, null], "600 K": [0.15, 0.15, 0.18, null], "900 K": [0.15, 0.15, 0.21, null]}, "highest_power_factor_over_relaxation_time_1e10_W_per_m_K2_s": {"300 K": 1.5, "600 K": 3.9, "900 K": null}, "doping_at_that_power_factor_per_cm3": {"300 K": 4e+18, "600 K": 1e+19, "900 K": null}, "seebeck_coefficient_at_that_power_factor_microvolt_per_K": {"300 K": -137, "600 K": -146, "900 K": null}, "with_a_coefficient_of_at_least_100_microvolt_per_K": {"highest_power_factor_over_relaxation_time_1e10_W_per_m_K2_s": {"900 K": null}, "doping_at_that_power_factor_per_cm3": {"900 K": null}, "seebeck_coefficient_at_that_power_factor_microvolt_per_K": {"900 K": null}}, "gap_of_these_bands_eV": 1.25}, "ground_state": {"method": "r²SCAN+rVV10", "program": "dft", "energy_above_hull_meV_per_atom": 8, "magnetic_order": "none"}, "notes_on_the_results": {"notes": ["The bands are r²SCAN's, corrected by a fit to HSE06's own levels at 35 k-points. Near the edges the fit misses a point that is left out of it by about 1 meV, on average.", "The bands have a gap of 1.25 eV, against a gap of 0.92 eV in r²SCAN with spin–orbit coupling.", "The sums count the calculated bands' states within 1.2 eV of the band edges, with BoltzTraP2's limit on the Fermi function's argument (fd._FD_XMAX) set to 60. For the second set, our script finds the mean squared velocity at each energy in bins of 0.005 meV, on up to eight randomly shifted k-meshes.", "BoltzTraP2 interpolated the bands from 203 k-points that symmetry leaves distinct, and misses further points near the edges by about 2 meV. The crystal's lattice planes lie up to 33.5 Å apart, so each k-point near a band edge was put on a line of 16 across the zone, at right angles to those planes. As a check, the sums were repeated with lines of half as many, and with a Fourier series that is smoother from one line to the next, each time with other random shifts. That changes the given tables of Seebeck coefficients and conductivities by 5% or less, with a coefficient's size taken as at least 86 μV/K and at most 500. Any that it changes by over 5%, or doesn't give, is null, as is an axis's coefficient wherever its conductivity is. So is any mass or power factor that rests on one, or itself changes by over 10%, or whose best doping isn't settled.", "The undoped values hang on the gap, and the coefficient above all on the assumption that electrons and holes have the same relaxation time. At 600 and 900 K they hold only for a perfect crystal, since a real one's defects can outnumber so few carriers. At 300 K so few carriers cross the gap that they aren't given.", "A Seebeck coefficient is also null where the Fermi level would lie over 0.5 eV beyond the gap, which wasn't calculated.", "The remaining notes are on the crystal's structure and ground state.", "At its size, the gap in r²SCAN+rVV10 is typically 20 to 40% too narrow, by our tests, and can be under half the real one."]}, "run_times": {"this_property": ["r²SCAN single point, 2 runs (16 atoms): 11 s (36 k-points) and 40 s (200 k-points) on 4 vCPUs.", "r²SCAN single point with band energies, 2 runs (16 atoms, 64 k-points): 54 s (bands at 52 k-points) and 68 s (bands at 3 k-points) on 4 vCPUs.", "r²SCAN+SOC single point with band energies, 7 runs (16 atoms, 64 k-points): from 20 s (bands at 5 k-points) to 4.2 min (bands at 66 k-points) on 16 vCPUs, summing to 11 min.", "Gaussian-process model of a hybrid's correction to the bands, 3 runs: 1 to 2 s each on 4 vCPUs (Intel Xeon), summing to 4 s.", "HSE06+SOC single point with band energies, 5 runs (16 atoms, 25 k-points, bands at 6 k-points, light settings): 6.9 to 9.7 min each on 16 vCPUs, summing to 43 min.", "BoltzTraP2, band interpolation and Boltzmann transport, 3 runs (16 atoms, 30 bands): from 30 s (119 irreducible k-points) to 2.3 min (203 irreducible k-points) on 4 vCPUs (Intel Xeon), summing to 4.5 min.", "Together these used 15 vCPU-hours."]}}